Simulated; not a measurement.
{"formula": "IrAuZn2", "space_group": "P4/mmm", "property": "Mössbauer parameters", "of": {"nucleus": "193Ir"}, "method": {"name": "r²SCAN", "program": "dft", "known_error": "These runs use's own PAW data, which differ from the ground state's."}, "notes": ["Spin–orbit coupling is left out, which can move the gradients at and beside Ir and Au. In our tests it moved some heavy elements' by next to nothing, and Bi's in Bi₂Se₃ by over half."], "values": {"sites": {"Ir": {"isomer_shift_mm_per_s": -1.69, "quadrupole_splitting_mm_per_s": 1.33, "Vzz_1e21_V_per_m2": 8.59, "asymmetry": 0, "Vzz_axis": "along c"}}}, "structure": {"cell": {"a": 4.062, "c": 3.49}, "sites": [["Ir", "1a", 0, 0, 0], ["Au", "1c", 0.5, 0.5, 0], ["Zn", "2e", 0, 0.5, 0.5]], "relaxed_in": "r²SCAN", "starting_structure": "a calculated one from the Alexandria database"}, "ground_state": {"method": "r²SCAN", "program": "dft", "energy_above_hull_meV_per_atom": 7, "magnetic_order": "none"}, "notes_on_the_results": {"notes": ["The parameters are for atoms at rest. Velocities are for the γ ray of 73 keV. The splitting has the sign of eQVzz, for the ground level's tabulated quadrupole moment Q of +751 mb (Stone, IAEA, INDC(NDS)-0833, 2021).", "By Löwdin's projections in the DFT code, Ir's d orbitals hold 8.58 electrons, and dxy + dx²−y² − (dxz + dyz)/2 − dz² is −0.02, with z along the axis of Vzz. These counts move charge from anions to cations, so they compare only between sites with like neighbours, and to about 0.03 electron. A positive imbalance makes Vzz more positive, but uneven p orbitals, which aren't counted, often outweigh it.", "The isomer shift is against Ir metal, from the density at the nucleus by a straight line that is fitted to the measured shifts of 7 sites. So few sites make the known error itself unsure, and five of them are complex ions, which we calculated in salts of our own choice."]}, "run_times": {"this_property": ["r²SCAN single point with electric field gradients (4 atoms, 17,248 k-points): 68 s on 4 vCPUs (Intel Xeon).", "r²SCAN single point with electric field gradients on a coarser k-mesh as a check (4 atoms, 6,400 k-points): 38 s on 4 vCPUs (Intel Xeon).", "r²SCAN single point (4 atoms, 3,718 k-points): 26 s on 4 vCPUs (AMD EPYC).", "Together these used 8.8 vCPU-minutes."]}}